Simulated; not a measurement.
{"material": "amorphous SiO₂/largely crystalline HfO₂ with an oxide layer of 50% La and 50% U", "family": "dipole layers between amorphous silica and largely crystalline hafnia", "design": {"dopant": "U", "codopant": "La", "share": 50}, "added_cations_1e14_per_cm2": {"La": 3.63, "U": 3.63}, "method": "Learned potentials made this structure. NEP89 quenched the two films, and PET-MAD relaxed them, and then, with every mass set to 25 u, melted the middle of the stack at 5000 K, held it at 3200 K for 4.5 ps, cooled it to 1400 K in 9 ps and then to 100 K, and relaxed it. r²SCAN at 500 eV (PAW, Γ point, dipole correction) then relaxed it for up to 12 steps, towards 0.12 eV/Å. Atoms tagged 0 stayed where the potentials put them, and those tagged 2 moved as one body. The undoped stacks' and crystalline oxides' values were calculated beforehand in the DFT code, with the same PAW files. A threshold shift is the vacuum step of a blank, which is the same stack with a layer of HfO₂, less this stack's.", "check_against_measurements": "This method missed its check: for six elements, differences between mean shifts were 0.32 V off, where 0.25 was allowed and predicting no change gives 0.44. That supports a large change's direction, and not its size. The other quantities are unchecked. No measured shift was compared for U.", "limits": "There is no silicon channel, gate metal or fixed charge, and the layer was put at the interface by hand. The potentials have no explicit long-range electrostatics. PET-MAD's energies favour large dipoles more than r²SCAN's do, so it probably exaggerates differences between layers. The slab's free faces can set its gap. The melt's height is fixed by an assumed volume for each oxide, which the added thickness mostly repeats.", "note": "This is one small glass. Its step scatters from glass to glass by 0.6 to 1.2 V, depending on the layer, so only the mean of many is a prediction. A state's shares are as the DFT code divides it among the atoms, and another division would give other shares.", "zero_of_the_shifts": "The blank only adds HfO₂ to HfO₂, which should shift nothing, yet its vacuum step lies 0.26 ± 0.05 V from that of the stack with no layer, for an unknown cause. So the zero of these shifts is unsure by about that much, and those from the blank were mostly more negative than the measured ones.", "threshold_shift_of_all_cells_V": {"mean": -0.339, "standard_error": 0.064, "cells": 125, "mean_from_the_stack_with_no_layer": -0.081}, "r2SCAN": {"vacuum_step_hafnia_less_silica_eV": -1.799, "slab_gap_eV": 1.798, "highest_filled_state_shares": {"O": 0.87, "Si": 0.0, "Hf": 0.02, "La": 0.01, "U": 0.1}, "lowest_empty_state_shares": {"O": 0.09, "Si": 0.0, "Hf": 0.0, "La": 0.0, "U": 0.9}, "threshold_shift_V": 0.51, "largest_force_left_eV_per_angstrom": 1.373, "dopants": {"La": {"effective_coordination_number": 6.27, "oxygen_bond_angstrom": 2.474, "share_of_its_oxygens_on_Si": 0.36, "share_of_its_oxygens_on_Hf": 0.43}, "U": {"effective_coordination_number": 4.58, "oxygen_bond_angstrom": 2.039, "share_of_its_oxygens_on_Si": 0.35, "share_of_its_oxygens_on_Hf": 0.35}}, "Si_O_Si_bridges": 43, "oxygens_on_one_Si": 11, "O_O_bonds": 0}, "structure_from_the_learned_potentials": {"cell_angstrom": [10.5, 10.5, 30.0], "elements": "O O O Si O Si Si Si Si O O O Si O O Si O O Si O Si O O Si O Si O Si O Si O O O O O Si O O Si O Si O O O O O O Si O O O O O O O Si O Si Si Si Si O Si O O O O O Si O O O O Hf O Hf Hf O O O O O O O O O Hf Hf O O O Hf O Hf O O O O Hf O Hf O O O Hf O Hf Hf O O O O Hf Hf Hf O Hf Hf O Hf O O O Hf Hf Hf O O O Hf O Hf O O O O O O O O Hf O O O O O O O O O La O O O O U O O O U O O La O O La U O La U", "tags": "10100111100101111100001100001000111111010101001000010001111010110101010022122122122221112121112222212211211121221221111211112212122111212111122211111111111111111111111111", "positions_angstrom": [[3.115, 5.411, 10.022], [8.64, 5.703, 7.692], [2.185, 9.802, 9.294], [5.654, 4.928, 6.882], [6.681, 10.021, 8.992], [5.917, 0.928, 9.271], [0.214, 3.11, 14.472], [4.45, 5.084, 10.87], [1.705, 4.843, 9.414], [6.353, 4.644, 8.329], [8.553, 8.902, 7.574], [0.742, 3.374, 12.961], [1.719, 0.686, 8.673], [6.838, 1.875, 10.23], [4.036, 5.14, 12.424], [9.41, 0.272, 11.522], [4.484, 0.814, 10.078], [10.084, 1.78, 11.462], [2.967, 1.622, 6.104], [2.766, 3.223, 5.793], [8.082, 9.222, 9.071], [2.188, 3.916, 8.162], [7.704, 7.744, 9.734], [1.089, 2.493, 11.272], [8.873, 7.211, 5.545], [7.969, 4.474, 8.539], [9.904, 9.843, 5.533], [2.728, 4.519, 6.747], [0.687, 1.78, 15.177], [0.227, 0.651, 6.074], [0.451, 7.987, 6.914], [4.494, 1.259, 5.611], [7.124, 3.488, 12.382], [9.073, 10.066, 10.046], [8.11, 5.04, 10.08], [2.703, 8.321, 9.604], [1.378, 1.72, 9.811], [5.838, 8.917, 12.628], [8.563, 2.838, 6.151], [2.611, 2.076, 11.85], [8.208, 5.837, 6.121], [5.005, 3.591, 10.653], [2.876, 1.287, 7.698], [8.102, 0.437, 12.446], [8.455, 3.114, 7.765], [5.592, 3.574, 6.017], [0.244, 4.413, 15.522], [9.53, 8.482, 6.36], [0.432, 0.506, 7.69], [6.58, 5.996, 6.074], [1.726, 0.815, 5.412], [1.704, 7.798, 10.802], [4.114, 5.325, 7.008], [0.811, 6.047, 8.701], [7.326, 1.817, 5.736], [7.225, 6.456, 10.565], [3.499, 10.138, 12.217], [3.862, 1.102, 11.581], [4.39, 8.784, 11.937], [1.43, 6.865, 7.449], [6.134, 2.712, 11.452], [1.761, 5.754, 6.298], [3.818, 6.219, 13.59], [0.877, 4.044, 10.57], [8.563, 4.352, 5.465], [3.56, 7.678, 12.828], [5.712, 1.647, 7.849], [4.177, 8.413, 10.355], [5.797, 2.002, 6.278], [0.039, 9.791, 12.2], [2.737, 7.598, 8.079], [9.898, 2.016, 5.77], [8.398, 2.997, 22.775], [9.872, 9.996, 24.159], [3.576, 3.758, 16.186], [9.874, 2.996, 24.159], [2.034, 8.246, 23.056], [7.193, 8.118, 20.938], [0.668, 4.744, 24.527], [3.148, 6.496, 22.772], [4.768, 4.511, 20.568], [5.868, 6.498, 22.578], [8.726, 1.247, 24.588], [3.475, 4.746, 24.586], [8.396, 6.499, 22.776], [0.552, 7.799, 17.359], [5.51, 2.643, 20.336], [0.196, 1.166, 17.03], [0.667, 8.247, 24.53], [6.157, 8.686, 15.603], [5.867, 9.996, 22.578], [6.486, 9.978, 20.408], [3.397, 9.428, 18.393], [0.818, 6.465, 20.252], [0.621, 2.995, 22.571], [5.916, 1.246, 24.535], [3.15, 2.996, 22.771], [8.727, 8.248, 24.588], [4.621, 2.995, 24.162], [9.553, 7.306, 19.672], [7.285, 1.247, 23.063], [3.474, 1.247, 24.585], [8.309, 8.703, 14.029], [1.474, 8.708, 14.681], [7.286, 4.747, 23.062], [8.652, 9.916, 19.693], [4.043, 6.321, 20.43], [7.585, 6.597, 19.627], [0.618, 9.995, 22.572], [0.03, 4.682, 19.622], [0.619, 6.497, 22.573], [8.728, 4.749, 24.587], [10.33, 0.135, 20.532], [7.283, 8.248, 23.065], [2.037, 4.744, 23.056], [6.838, 3.447, 16.02], [9.348, 8.818, 18.051], [3.225, 9.789, 20.321], [2.515, 6.024, 14.446], [4.618, 9.996, 24.162], [8.294, 5.115, 18.09], [4.882, 1.078, 15.81], [3.661, 7.593, 16.598], [8.714, 3.532, 19.488], [2.035, 1.247, 23.056], [9.872, 6.497, 24.159], [8.135, 5.787, 14.778], [5.916, 4.746, 24.532], [4.69, 0.683, 20.528], [4.619, 6.495, 24.162], [5.871, 2.995, 22.578], [5.479, 8.253, 17.542], [9.043, 3.054, 14.369], [7.76, 4.877, 20.752], [3.474, 8.246, 24.584], [2.19, 5.084, 21.059], [0.667, 1.247, 24.527], [3.998, 2.501, 18.85], [1.873, 0.881, 20.908], [9.352, 2.713, 17.491], [2.162, 8.859, 16.898], [3.146, 9.996, 22.772], [8.396, 9.997, 22.775], [5.915, 8.246, 24.537], [5.639, 6.142, 10.504], [2.09, 0.307, 16.533], [6.004, 9.837, 18.511], [9.323, 10.268, 16.67], [9.945, 1.999, 20.174], [5.536, 6.725, 18.964], [1.767, 3.076, 20.004], [5.218, 1.647, 12.384], [7.642, 6.536, 12.117], [7.619, 7.776, 17.82], [1.745, 8.317, 20.913], [8.492, 4.212, 16.202], [2.515, 6.388, 19.03], [5.3, 6.339, 14.293], [7.135, 1.286, 21.021], [3.559, 1.932, 16.909], [4.463, 8.347, 20.801], [0.001, 6.638, 12.754], [6.814, 0.415, 14.176], [0.554, 10.244, 18.716], [1.663, 2.589, 17.722], [9.1, 4.58, 12.42], [6.971, 7.452, 14.103], [6.891, 2.894, 19.019], [2.17, 5.506, 16.666], [1.143, 8.145, 12.873]]}, "structure_after_r2SCAN": {"cell_angstrom": [10.5, 10.5, 30.0], "elements": "O O O Si O Si Si Si Si O O O Si O O Si O O Si O Si O O Si O Si O Si O Si O O O O O Si O O Si O Si O O O O O O Si O O O O O O O Si O Si Si Si Si O Si O O O O O Si O O O O Hf O Hf Hf O O O O O O O O O Hf Hf O O O Hf O Hf O O O O Hf O Hf O O O Hf O Hf Hf O O O O Hf Hf Hf O Hf Hf O Hf O O O Hf Hf Hf O O O Hf O Hf O O O O O O O O Hf O O O O O O O O O La O O O O U O O O U O O La O O La U O La U", "tags": "10100111100101111100001100001000111111010101001000010001111010110101010022122122122221112121112222212211211121221221111211112212122111212111122211111111111111111111111111", "positions_angstrom": [[3.157, 5.383, 10.016], [8.64, 5.703, 7.692], [2.178, 9.813, 9.322], [5.654, 4.928, 6.882], [6.681, 10.021, 8.992], [5.958, 0.94, 9.264], [0.404, 2.917, 14.317], [4.508, 5.026, 10.831], [1.724, 4.841, 9.411], [6.353, 4.644, 8.329], [8.553, 8.902, 7.574], [0.898, 3.284, 12.829], [1.719, 0.686, 8.673], [6.907, 1.84, 10.245], [4.113, 4.996, 12.398], [9.519, 0.134, 11.557], [4.531, 0.8, 10.043], [10.188, 1.641, 11.492], [2.967, 1.622, 6.104], [2.766, 3.223, 5.793], [8.082, 9.222, 9.071], [2.188, 3.916, 8.162], [7.71, 7.724, 9.693], [1.171, 2.408, 11.247], [8.873, 7.211, 5.545], [7.969, 4.474, 8.539], [9.904, 9.843, 5.533], [2.728, 4.519, 6.747], [1.204, 1.714, 14.992], [0.227, 0.651, 6.074], [0.451, 7.987, 6.914], [4.494, 1.259, 5.611], [7.184, 3.529, 12.317], [9.084, 10.015, 10.074], [8.155, 5.006, 10.056], [2.755, 8.341, 9.558], [1.378, 1.772, 9.743], [6.116, 8.494, 12.284], [8.563, 2.838, 6.151], [2.634, 1.84, 11.826], [8.208, 5.837, 6.121], [5.096, 3.569, 10.546], [2.876, 1.287, 7.698], [8.307, 0.236, 12.614], [8.455, 3.114, 7.765], [5.592, 3.574, 6.017], [0.287, 4.31, 15.192], [9.53, 8.482, 6.36], [0.432, 0.506, 7.69], [6.58, 5.996, 6.074], [1.726, 0.815, 5.412], [1.823, 7.787, 10.79], [4.114, 5.325, 7.008], [0.811, 6.047, 8.701], [7.326, 1.817, 5.736], [7.292, 6.427, 10.515], [3.848, 10.028, 12.194], [3.994, 1.023, 11.576], [4.611, 8.661, 11.743], [1.43, 6.865, 7.449], [6.178, 2.705, 11.438], [1.761, 5.754, 6.298], [3.967, 6.207, 13.436], [0.905, 4.01, 10.554], [8.563, 4.352, 5.465], [3.71, 7.585, 12.587], [5.712, 1.647, 7.849], [4.277, 8.404, 10.167], [5.797, 2.002, 6.278], [0.176, 9.613, 12.147], [2.737, 7.598, 8.079], [9.898, 2.016, 5.77], [9.153, 2.904, 22.119], [10.627, 9.903, 23.504], [4.105, 4.008, 15.526], [10.629, 2.903, 23.504], [2.79, 8.153, 22.4], [7.898, 8.056, 20.291], [1.423, 4.651, 23.871], [3.903, 6.403, 22.116], [5.305, 4.298, 19.889], [6.624, 6.405, 21.922], [9.482, 1.154, 23.932], [4.23, 4.653, 23.93], [9.151, 6.406, 22.12], [1.056, 7.579, 16.55], [6.244, 2.58, 19.522], [0.792, 1.104, 16.899], [1.422, 8.154, 23.874], [6.583, 8.702, 15.304], [6.623, 9.903, 21.923], [7.49, 9.987, 19.749], [4.206, 9.205, 17.88], [1.404, 6.349, 19.748], [1.376, 2.902, 21.916], [6.671, 1.153, 23.879], [3.905, 2.903, 22.115], [9.482, 8.155, 23.932], [5.377, 2.902, 23.506], [10.207, 7.154, 19.03], [8.04, 1.154, 22.408], [4.229, 1.154, 23.929], [8.854, 8.237, 13.985], [2.008, 9.038, 14.341], [8.041, 4.654, 22.406], [9.505, 9.765, 19.114], [4.638, 6.155, 19.833], [8.195, 6.452, 19.046], [1.374, 9.902, 21.917], [0.653, 4.476, 19.179], [1.374, 6.404, 21.917], [9.483, 4.656, 23.931], [11.333, -0.301, 19.868], [8.038, 8.155, 22.409], [2.792, 4.651, 22.4], [7.078, 2.717, 15.594], [9.939, 8.566, 17.392], [4.134, 9.741, 19.78], [2.539, 6.184, 14.173], [5.374, 9.903, 23.507], [9.074, 5.014, 17.639], [5.368, 0.858, 15.486], [4.099, 7.509, 16.119], [9.481, 3.249, 19.067], [2.791, 1.154, 22.4], [10.627, 6.404, 23.503], [8.124, 5.42, 14.622], [6.671, 4.652, 23.876], [5.593, 0.596, 19.901], [5.374, 6.402, 23.506], [6.626, 2.902, 21.922], [5.827, 8.19, 17.157], [9.273, 2.58, 14.268], [8.376, 4.695, 20.173], [4.229, 8.153, 23.928], [2.875, 4.994, 20.434], [1.422, 1.154, 23.871], [4.707, 2.318, 18.101], [2.704, 0.742, 20.243], [9.806, 2.548, 17.071], [2.688, 8.817, 16.428], [3.902, 9.903, 22.116], [9.151, 9.904, 22.12], [6.67, 8.153, 23.881], [5.708, 6.113, 10.566], [2.789, 0.396, 16.386], [6.812, 9.724, 17.974], [9.846, 10.297, 16.267], [10.991, 1.583, 19.085], [6.138, 6.56, 18.422], [2.674, 2.965, 19.377], [5.236, 1.732, 12.362], [7.919, 6.442, 12.009], [8.23, 7.58, 17.275], [2.254, 8.376, 20.226], [8.486, 3.894, 16.004], [3.03, 6.329, 18.476], [5.462, 6.362, 14.102], [8.088, 1.414, 20.229], [4.021, 2.132, 16.028], [5.0, 8.1, 20.331], [0.161, 6.488, 12.523], [7.81, 0.387, 14.738], [1.364, 9.734, 18.004], [2.269, 2.894, 17.062], [9.23, 4.368, 12.265], [7.23, 7.334, 13.834], [7.587, 3.03, 18.182], [2.18, 5.358, 16.295], [1.261, 7.96, 12.855]]}, "run_times": ["melt and quench of 2 cells with the learned potential PET-MAD, 64 runs (170 atoms): 2,102 to 7,234 s each on 4 vCPUs (AMD EPYC, Intel Xeon).", "r²SCAN relaxation, 128 runs (170 atoms): 391 to 4,549 s each on 16 vCPUs (AMD EPYC, Intel Xeon).", "HSE06 single point, 4 runs (170 atoms): 601 to 2,364 s each on 16 vCPUs (AMD EPYC, Intel Xeon)."]}